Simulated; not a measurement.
{"formula": "KSrInAs2", "space_group": "C2/m", "property": "effective masses", "method": {"name": "r²SCAN+rVV10 without spin–orbit coupling or phonons, as the bare bands' conductivity masses, averaged over each edge's carriers at 300 K", "program": "The DFT code and BoltzTraP2 26.3.1", "known_error": "In our tests against HSE06 with spin–orbit coupling, r²SCAN's mean masses were 8% off for the electrons of 12 semiconductors and 13% off for the holes of nine, which were mostly too light."}, "notes": ["A carrier's mass is the harmonic mean over directions.", "The distance to the next band is the least at one k-point, among the states within 0.1 eV of the edge.", "Spin–orbit coupling on its heavy atoms can change the masses markedly.", "Values are capped at 50 mₑ. A heavier mass is only rough, and the interpolation's noise can make it far too light.", "Coordinates of k are in the reciprocal axes of the conventional cell."], "caution": "The crystal's structure or ground state is in some doubt; see the notes after the results.", "structure": {"cell": {"a": 16.532, "b": 4.446, "c": 9.748, "beta": 118.47}, "sites": [["K", "4i", 0.1044, 0, 0.4371], ["Sr", "4i", 0.2341, 0, 0.1603], ["In", "4i", 0.4446, 0, 0.1076], ["As", "4i", 0.1181, 0, 0.8011], ["As", "4i", 0.3754, 0, 0.7901]], "relaxed_in": "r²SCAN+rVV10", "starting_structure": "a calculated one from the Alexandria database"}, "values": {"electron_mass_mₑ": 0.14, "electron_masses_by_direction_mₑ": {"along b": 0.1, "at 9° from a": 0.13, "at 9° from the normal to the ab plane": 0.28}, "electron_density_of_states_mass_mₑ": 0.14, "effective_density_of_conduction_states_at_300_K_per_cm3": 1.3e+18, "conduction_bottom_at": "Γ", "distance_to_the_next_conduction_band_eV": 0.47, "hole_mass_mₑ": 0.58, "hole_masses_by_direction_mₑ": {"along b": 0.21, "at 4° from a": 2.3, "at 4° from the normal to the ab plane": "over 50"}, "hole_density_of_states_mass_mₑ": 2.2, "effective_density_of_valence_states_at_300_K_per_cm3": 8e+19, "valence_top_at": "zone-boundary point k = (0, 0, 0.5)", "distance_to_the_next_valence_band_eV": 0.05}, "ground_state": {"method": "r²SCAN+rVV10", "program": "dft", "energy_above_hull_meV_per_atom": 47, "magnetic_order": "none"}, "notes_on_the_results": {"notes": ["Holes, whose edge lies at the zone-boundary point k = (0, 0, 0.5): 0.21 mₑ along b, 2.33 at 4° from a and 52 at 4° from the normal to the ab plane, with a harmonic mean of 0.58. Their density-of-states mass, with all bands and valleys, is 2.17 mₑ. At the edge's own wavevector, the next band lies 0.12 eV lower. Among the states within 0.1 eV of the edge, that vertical distance falls to about 0.05 eV.", "The remaining notes are on the crystal's structure and ground state.", "In r²SCAN+rVV10, a gap as narrow as this crystal's is often half the real one, or less."]}, "run_times": {"this_property": ["r²SCAN+rVV10 single point with band energies, 6 runs (10 atoms, 96 k-points): from 13 s (bands at 55 k-points) to 23 s (bands at 320 k-points) on 16 vCPUs (Intel Xeon), summing to 1.7 min.", "r²SCAN+rVV10 single point with band energies (10 atoms, 96 k-points, bands at 1 k-point): 10 s on 4 vCPUs (AMD EPYC).", "BoltzTraP2, band interpolation and Boltzmann transport (10 atoms, 4 bands, 600 irreducible k-points): 22 s on 4 vCPUs (Intel Xeon).", "Together these used 29 vCPU-minutes."]}}